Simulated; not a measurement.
{"formula": "AgTaO2F2", "space_group": "P2_1/m", "property": "lattice thermal conductivity", "of": {"temperature_K": 600}, "method": {"name": "the phonons' Boltzmann equation with three-phonon, four-phonon and isotope scattering, and wave-like tunnelling between branches, on forces from r²SCAN", "program": "The DFT code, phono3py 4.13 and FourPhonon 1.3, with our own scripts for the force constants", "known_error": "In our tests near 300 K, some in PBEsol, crystals that were too anharmonic for this method or had imaginary modes came out at 0.3 to 4 times the measured value."}, "notes": ["The crystal is taken as perfectly ordered, and any mixing of its elements on one kind of site, as in a solid solution, would usually lower the conductivity, and greatly if their masses differ widely.", "Wavevectors q are in the reciprocal axes of the conventional cell.", "The values leave out spin–orbit coupling.", "The remaining notes are on the crystal's structure and ground state.", "r²SCAN puts Cu's and Ag's filled d levels too high, so such a compound's gap is typically 0.8 to 1.5 eV too narrow, and can close."], "caution": "Some of these results are doubtful; see the notes after them.", "values": {"conductivity_W_per_m_K": null}, "structure": {"cell": {"a": 6.184, "b": 3.795, "c": 7.375, "beta": 86.86}, "sites": [["Ag", "2e", 0.1228, 0.25, 0.3874], ["Ta", "2e", 0.3448, 0.25, 0.8616], ["O", "2e", 0.1549, 0.25, 0.6881], ["O", "2e", 0.5944, 0.25, 0.0902], ["F", "2e", 0.1421, 0.25, 1.0703], ["F", "2e", 0.6052, 0.25, 0.6981]], "relaxed_in": "r²SCAN", "starting_structure": "a calculated one from the Open Quantum Materials Database"}, "ground_state": {"method": "r²SCAN", "program": "dft", "energy_above_hull_meV_per_atom": 19, "magnetic_order": "none"}, "notes_on_the_results": {"notes": ["The conductivity isn't settled, since at 600 K the calculated widths of its phonons are on average 23.8% of their frequencies, counting none as over 100%, and we trust this perturbation theory only up to 8%. Without four-phonon scattering, whose calculated rates are unsure once they are so high, the mean width would be 11.8%. The fitted force constants give no imaginary phonon.", "The solution itself came to 0.88 W/(m K), as a mean over directions. That and the figures below may be far off, and count as no values. In our tests, crystals that were too anharmonic mostly came out at 0.4 to 0.9 times their measured conductivities, but CuI at 4 times. The force constants were fitted to the forces in 118 randomly displaced supercells, with Born charges found by perturbation theory with r²SCAN.", "By direction, the solution came to 0.53 W/(m K) along a, 1.38 along b and 0.74 along c, and its principal values are 0.51, 0.75 and 1.38. The lowest lies 13° from the normal to b and c.", "The heat capacity is 2.71 MJ/(m³ K). In displacements as large as classical thermal motion's, the cubic forces are 24% of the harmonic ones. The strongest bonds set that figure, which says little of a loosely held atom. Over all the modes, most of which carry little heat, the phonons' widths are on average 23.8% of their frequencies, and would be 11.8% without four-phonon scattering. Four-phonon collisions make 32% of the scattering of those that carry the heat.", "Half of the heat is carried by phonons below 382 cm⁻¹, and nine tenths below 741, in a spectrum that reaches 923 and whose widest gap runs from 780 to 833. Half is carried by free paths of over 0.59 nm, in modes that hold 5.6% of the heat capacity. Half is carried by phonons that are faster than 2.8 km/s, and half by those that live longer than 0.18 ps. These medians follow whichever modes still carry the heat, so more scattering can raise them. Those figures are of the mean over directions. In the worst one, half of the heat is carried by modes that hold 1.7% of the heat capacity, and the carriers' velocities have a median component that way of 1.1 km/s, and their lifetimes a median of 0.20 ps. In the best, those are 4.3%, 2.8 km/s and 0.17 ps.", "By frequency, 62% of the heat is carried below 600 cm⁻¹, and from there, in steps of 100 cm⁻¹, the shares are 19, 13 and 5%, with 1% above 900. By branch, counted from the lowest at each wavevector, the first 6 carry 3, 4, 3, 2, 3 and 1%, and the other 30 together 84%.", "These are the 8 modes with the largest shares of the heat on this mesh of 637 wavevectors, each with its number of equivalent wavevectors, its frequency, speed and lifetime, and their joint share: branch 33 at q = (1/7, 1/13, 0), ×4, 662 cm⁻¹, 13 km/s, 0.17 ps, 1.1%; branch 34 at q = (1/7, 1/13, −1/7), ×4, 691 cm⁻¹, 11 km/s, 0.19 ps, 0.8%; branch 33 at q = (0, 1/13, 1/7), ×4, 662 cm⁻¹, 12 km/s, 0.15 ps, 0.8%; branch 33 at q = (1/7, 1/13, 1/7), ×4, 619 cm⁻¹, 12 km/s, 0.12 ps, 0.7%; branch 34 at q = (0, 1/13, 1/7), ×4, 709 cm⁻¹, 10 km/s, 0.19 ps, 0.7%; branch 33 at q = (2/7, 1/13, −1/7), ×4, 647 cm⁻¹, 8.8 km/s, 0.20 ps, 0.6%; branch 35 at q = (0, 1/13, 1/7), ×4, 872 cm⁻¹, 9.2 km/s, 0.20 ps, 0.5%; branch 33 at q = (1/7, 0, 0), ×2, 586 cm⁻¹, 12 km/s, 0.17 ps, 0.5%. The modes nearest Γ also stand for the longer waves that the mesh misses, so their shares, and those of the lowest frequencies, depend on the mesh. The four-phonon rates are sampled at random, so the lifetime and share of a mode that is scattered mostly that way can be far off.", "It would be 32% higher without four-phonon scattering, the same with one isotope of each element, and 2% lower by relaxation times, which treat every collision as resisting the flow. Tunnelling between modes gives 54% of it, or 0.47 W/(m K), which is left out of the shares of the heat above. In grains of 100 nm, whose walls scatter every phonon, it is 0.88 W/(m K), or 100% as much. That includes 0.48 W/(m K) of tunnelling, which was calculated again with the walls' scattering added to the modes' widths. Of the heat in those grains, tunnelling aside, half is carried below 382 cm⁻¹ and nine tenths below 741, and the lowest three branches carry 9%. With tunnelling, the conductivity within such a grain is 0.53 W/(m K) along a, 1.37 along b and 0.74 along c. Tunnelling isn't calculated again for the mean values without four-phonon scattering and with one isotope of each element, but is held at 0.47 W/(m K).", "By the fitted force constants, the lowest optical mode at Γ is 34 cm⁻¹, moving the atoms mostly along b, with 69% of its kinetic energy on Ag and 24% on Ta; and the lowest mode of the waves that double the cell, at q = (1/2, 0, 1/2), is 15 cm⁻¹, moving the atoms mostly along b, with 63% of its kinetic energy on Ag and 27% on Ta. Under 40 cm⁻¹ the fit can be off by tens of cm⁻¹, and can hide a weak instability. A mode can be low because its atoms are heavy, so these shares needn't show which atom is held most loosely.", "At 600 K its phonons are strongly damped. Heat then also shifts their frequencies, which is left out, and can change the value by a third or more. The widths and the four-phonon share may be too high, and the conductivity too low, since the crystal has stiff bonds, with phonons up to 923 cm⁻¹, and where such bonds swing, as in a molecular ion, this method can overstate four-phonon scattering.", "A separate calculation of its harmonic spectrum, by frozen waves, found no imaginary mode at its own wavevectors.", "The remaining notes are on the crystal's structure and ground state.", "The crystal's relaxation moved far from the starting structure."]}, "run_times": {"this_property": ["Drawing of randomly displaced supercells: 1 s on 4 vCPUs (AMD EPYC).", "r²SCAN single point, 86 runs: from 14 s (48 atoms, 4 k-points) to 31 s (48 atoms, 8 k-points) on 4 vCPUs, summing to 29 min.", "r²SCAN single point, 36 runs: from 8 s (36 atoms, 18 k-points) to 17 s (60 atoms, 10 k-points) on 16 vCPUs, summing to 6.6 min.", "r²SCAN DFPT permittivity and Born charges with their ground state (12 atoms, 60 k-points, further k-points of its own for the field's response): 17 s on 16 vCPUs (AMD EPYC).", "phono3py and FourPhonon, phonon Boltzmann transport with three-phonon scattering and randomly sampled four-phonon processes, after a fit of force constants to given forces (12 atoms, 637 three-phonon q-points): 4.0 min on 16 vCPUs (AMD EPYC).", "Together these used 4.8 vCPU-hours."]}}